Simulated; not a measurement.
{"formula": "Cr2MnSi", "space_group": "Immm", "property": "altermagnetism and spin splitting", "method": {"name": "r²SCAN", "program": "dft", "known_error": "Its classing of a given order agreed with a second analysis for all 137 antiferromagnets in our tests, so it is as sure as the calculated order and structure."}, "notes": ["In the calculated order, spins are opposed in all of the Cr–Cr pairs at 2.41 Å and in none at 2.91 Å. The real crystal's pattern can be another.", "The remaining notes are on the crystal's structure and ground state.", "r²SCAN puts the magnetic metals Cr, Fe and Co too low in energy beside many of their compounds, so one that has been made can seem unstable, most of all where that element is among its competing phases.", "r²SCAN can give a metal moments that are too large, or that the real one lacks, and can choose the wrong order."], "structure": {"cell": {"a": 2.905, "b": 3.843, "c": 8.078}, "sites": [["Cr", "4i", 0, 0, 0.2465], ["Mn", "2b", 0, 0.5, 0.5], ["Si", "2d", 0.5, 0, 0.5]], "relaxed_in": "r²SCAN", "starting_structure": "a calculated one from the Alexandria database"}, "values": {"is_altermagnet": false, "largest_spin_moment_within_a_sphere_μB": 1.53}, "ground_state": {"method": "r²SCAN", "program": "dft", "energy_above_hull_meV_per_atom": 121, "magnetic_order": "antiferromagnetic"}, "notes_on_the_results": {"notes": ["It isn't an altermagnet, since a translation takes one spin's atoms to the other's, which makes the two spins' bands the same at every k-point. None of the orders that were searched is one."]}}